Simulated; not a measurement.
{"material": "amorphous C₄₅N₂₆Si₂₁H₈ at 2.887 g/cm³", "nominal_atomic_percent": {"C": 45.0, "H": 8.0, "N": 26.0, "Si": 21.0}, "how_its_cells_were_made": "Learned potentials (NEPs) cooled 6 melts of about 106 atoms (starting temperature 4000 K) at 8.8 to 35 K/ps, at the stated density. Of several coolings of each, the amorphous one of lowest energy was annealed by the learned potential PET-MAD. The amorphous ones were 5 from NEP89. VASP, in r²SCAN+rVV10 without spin, then relaxed each glass's atoms at 0 K. Springs hindered gas molecules from forming while it was hot. The density is an input. So fast a quench leaves far more dangling bonds than a real film has, and the composition may really crystallise or unmix.", "caution": "Some of these results are doubtful; see the notes after them.", "remarks": ["Some of these results are doubtful; see the notes after them."], "cell": "Number 1 of 5. One cell's values scatter about the glass's.", "atoms_in_the_cell": {"C": 48, "H": 8, "N": 28, "Si": 22}, "structure": {"method": "A learned potential's quench, last relaxed in r²SCAN+rVV10 by our DFT code.", "cubic_cell_side_angstrom": 9.716, "positions_angstrom": {"C": [[9.41, 8.23, 7.87], [1.92, 7.7, 7.17], [5.0, 0.83, 6.42], [3.28, 4.93, 6.75], [3.07, 0.34, 1.4], [4.82, 2.08, 7.33], [0.22, 2.39, 4.69], [4.25, 8.25, 6.97], [3.97, 1.71, 8.52], [2.12, 0.94, 5.29], [2.62, 0.09, 6.31], [2.57, 3.84, 7.32], [1.37, 3.04, 9.02], [9.55, 9.49, 0.32], [3.52, 5.98, 7.59], [3.32, 9.66, 0.16], [1.62, 9.03, 6.88], [2.34, 3.95, 8.71], [9.47, 0.96, 9.41], [0.77, 2.74, 3.32], [0.79, 7.12, 9.25], [2.91, 4.84, 9.62], [9.67, 4.78, 4.75], [3.97, 9.52, 6.52], [0.15, 8.3, 9.29], [2.15, 2.04, 3.3], [2.55, 2.87, 4.49], [0.7, 6.99, 7.69], [0.01, 1.09, 7.9], [0.87, 2.39, 7.83], [2.1, 0.67, 3.96], [0.35, 9.44, 7.3], [2.36, 4.82, 1.18], [0.68, 5.7, 5.52], [3.66, 4.2, 3.01], [1.63, 2.34, 5.48], [0.29, 5.84, 6.86], [3.85, 5.85, 9.04], [1.24, 3.98, 1.42], [9.59, 5.09, 3.32], [0.62, 3.94, 2.7], [1.76, 2.87, 6.8], [3.26, 7.32, 7.15], [0.77, 3.04, 0.52], [2.95, 5.24, 2.49], [9.2, 2.28, 0.45], [3.38, 3.89, 4.42], [3.92, 4.78, 5.44]], "H": [[5.27, 7.95, 7.12], [1.33, 6.53, 0.26], [8.49, 4.17, 9.63], [8.58, 5.08, 2.91], [3.97, 2.51, 9.26], [3.75, 6.81, 9.56], [2.94, 1.53, 8.24], [2.71, 8.92, 9.35]], "N": [[1.43, 6.67, 4.72], [7.07, 5.31, 4.78], [4.44, 3.29, 2.28], [7.2, 7.31, 6.53], [6.01, 5.79, 2.28], [6.89, 9.31, 8.43], [4.33, 6.01, 4.79], [6.2, 2.19, 7.84], [8.39, 3.23, 9.23], [8.56, 0.61, 2.82], [9.0, 8.34, 4.56], [8.5, 1.59, 7.23], [7.31, 0.31, 5.31], [6.18, 2.85, 5.12], [6.11, 4.84, 7.31], [6.92, 6.68, 9.31], [5.98, 4.11, 0.2], [8.32, 7.43, 2.09], [0.92, 8.18, 2.45], [9.05, 3.51, 5.16], [5.83, 8.53, 1.34], [6.68, 1.48, 0.77], [4.42, 0.47, 9.18], [7.29, 3.27, 2.66], [8.83, 5.09, 7.25], [6.13, 7.89, 4.04], [3.57, 7.99, 3.16], [5.03, 0.74, 3.35]], "Si": [[8.97, 0.45, 4.5], [3.82, 1.68, 2.43], [7.42, 3.68, 4.34], [5.12, 8.75, 2.94], [7.59, 7.82, 8.13], [2.31, 9.06, 2.73], [5.84, 6.2, 3.97], [5.76, 1.2, 4.84], [7.98, 1.89, 1.86], [8.95, 3.29, 7.4], [9.13, 8.9, 1.96], [5.96, 0.04, 0.11], [6.69, 2.72, 9.32], [5.22, 3.66, 6.36], [6.86, 7.09, 1.35], [7.39, 8.27, 5.1], [5.92, 4.11, 1.88], [6.92, 0.78, 7.14], [0.1, 7.07, 3.5], [7.36, 5.63, 6.45], [5.75, 5.44, 8.89], [2.95, 6.54, 3.86]]}}, "density": {"method": "It's an input.", "g_per_cm3": 2.89}, "pressure": {"method": "The static pressure at that density, in r²SCAN+rVV10 by our DFT code.", "known_error": "It was within 1.5 GPa of VASP's in 19 films. It depends on the quench, and isn't a prediction of a deposited film's stress.", "gpa": 7.4}, "thermal_conductivity": {"method": "Calculated by the harmonic theory of Allen and Feldman, in r²SCAN+rVV10 without spin, by our plane-wave PAW DFT code. That relaxed the cell's atoms again at its volume, to 0.003 eV/Å, and found its force constants by perturbation theory, at 500 eV and the k-point (¼, ¼, ¼). They were interpolated to 4×4×4 wavevectors. The long-ranged forces of the Born charges are left out in this cell, where the filled and empty levels at that k-point, which may be a defect's, lie within 0.5 eV, and the levels there are smeared by 0.05 eV. A mode's diffusivity sums its couplings to the others by the heat flux, and we gave that sum's delta function a Gaussian's standard deviation of 2.3 meV, which is four spacings of the lower half of the modes. The modes have Bose–Einstein statistics, and the structure is frozen at every temperature. Anharmonicity, the long free paths of sound waves, any electrons' heat and a film's interfaces are left out.", "known_error": "It failed its check, and can read far too low. For 17 films of silicon nitride, silicon and carbon at room temperature, it gave a median 0.7 of the measured value, and 0.4 to 1.0 for eight in ten. It told them apart no better than one constant does. Hydrogenated silicon came out at a third of the measured value, and a bulk diamond-like carbon at under a tenth. Three carbon films read 0.8 to 1.5 at room temperature, and 0.4 to 0.9 at 100 K.", "cautions": ["Some of these results are doubtful; see the notes after them."], "at_300_k_w_per_m_k": 1.48, "along_x_y_and_z_at_300_k_w_per_m_k": [1.13, 1.71, 1.61], "by_temperature_w_per_m_k": {"100 K": 0.483, "150 K": 0.822, "200 K": 1.1, "250 K": 1.32, "300 K": 1.48, "400 K": 1.7, "500 K": 1.84, "600 K": 1.92}, "notes_on_the_results": {"cautions": ["In this cell, halving or doubling the Gaussian changes the value at 100 K by 20%."]}}, "notes_on_the_results": {"caution": ["Some or all of this glass's cells have partly unmixed, into domains about as wide as a cell. So the values can depend on the cell's size, and needn't be a uniform glass's."], "remarks": ["1 of the 6 melts ended with crystallites or stacked layers, and is left out."]}, "run_times": ["r²SCAN+rVV10 relaxation, perturbation theory and Allen–Feldman sums in our DFT code (106 atoms): 389 s on 16 vCPUs (AMD EPYC)."]}